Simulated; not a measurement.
{"formula": "ZrO2", "space_group": "P4_2/nmc", "property": "relaxed structure and ground state", "method": {"name": "RPBE", "program": "dft", "in_general": "The crystal is relaxed with density functional theory in a plane-wave PAW code, using RPBE, a GGA functional, with spin. DFT starts from a learned potential's guess (PET-MAD or PET-OMat) where that lies near the starting structure, and from the starting structure too where the guess goes far. A few collinear magnetic orders are tried wherever a moment survives, and the relaxation keeps the starting symmetry unless such an order lowers it. All this is at 0 K, for perfectly ordered crystals, without zero-point energy, spin–orbit coupling, a Hubbard U or long-range dispersion forces."}, "values": {"volume_Å3_per_atom": 11.9, "density_g_per_cm3": 5.73, "formation_energy_eV_per_atom": -3.185, "band_gap_eV": 4.06, "least_direct_gap_eV": 4.15, "magnetic_order": "none"}, "structure": {"origin_choice": 2, "cell": {"a": 3.645, "c": 5.373}, "sites": [["Zr", "2a", 0.75, 0.25, 0.75], ["O", "4d", 0.25, 0.25, 0.0644]], "relaxed_in": "RPBE", "starting_structure": "a calculated one from the Materials Project", "before_relaxation": {"space_group": "P4_2/nmc", "origin_choice": 2, "cell": {"a": 3.6, "c": 5.225}, "sites": [["Zr", "2a", 0.75, 0.25, 0.75], ["O", "4d", 0.25, 0.25, 0.0518]]}}, "notes_on_the_results": {"notes": ["Relaxed ZrO₂: space group P4_2/nmc, 6 atoms in the primitive cell, 11.90 Å³ per atom, 5.73 g/cm³", "Neighbours: Zr has 8 O (4 at 2.08 and 4 at 2.48 Å). O has 4 Zr (2 at 2.08 and 2 at 2.48 Å, the nearest two 123° apart). The shortest Zr–Zr distance is 3.65 Å.", "Formation energy: −3.185 eV per atom, from hcp Zr (space group P6_3/mmc) and O₂ molecules.", "Magnetism: no moments survive from a start with parallel spins.", "Band gap (RPBE): 4.06 eV, indirect, from a point near k = (0.25, 0.25, 0) to Γ. The least direct gap is 4.15 eV, at Γ. Here k is in the reciprocal axes of the conventional cell."]}, "run_times": {"this_calculation": ["RPBE single point, 2 runs (6 atoms): 2 s (150 k-points, spin-polarised) and 5 s (490 k-points) on 4 vCPUs.", "RPBE relaxation (6 atoms, 150 k-points, 7 steps): 4 s on 4 vCPUs (AMD EPYC).", "RPBE single point with band energies, 2 runs (6 atoms, 150 k-points): 1 s (bands at 13 k-points) and 4 s (bands at 98 k-points) on 4 vCPUs.", "Together these used 64 vCPU-seconds."]}}